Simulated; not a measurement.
{"formula": "C14H10CoN8O2", "space_group": "C2/m", "property": "refractive index and optical absorption", "method": {"name": "r²SCAN+rVV10 by independent particles, moved to HSE06's gap, without excitons, local fields, phonons or spin–orbit coupling", "program": "dft", "known_error": "We have no test on magnets, and in our tests on 54 other crystals with direct gaps over 1.2 eV, it missed the refractive index measured below the gap by 3% on average."}, "notes": ["The onsets share the error of HSE06's gap. In our tests on 44 magnetic insulators of 3d metals, HSE06 missed the measured gap, mostly an edge of absorption, by 0.7 eV on average, and was usually too wide.", "The remaining notes are on the crystal's structure and ground state.", "Without a U, the gap in r²SCAN+rVV10 of a compound with moments on an open d shell can be several times too narrow.", "r²SCAN+rVV10 can choose the wrong magnetic order, or give one to a crystal that really has none."], "caution": "Some of these results are doubtful; see the notes after them.", "structure": {"cell": {"a": 17.162, "b": 7.239, "c": 6.576, "beta": 108.84}, "sites": [["Co", "2a", 0, 0, 0], ["C", "4i", 0.1392, 0, 0.5126], ["C", "4i", 0.1899, 0, 0.7241], ["C", "4i", 0.2552, 0, 0.3954], ["C", "4i", 0.2749, 0, 0.7725], ["C", "4i", 0.3073, 0, 0.6041], ["C", "8j", 0.0428, 0.3457, 0.7637], ["O", "4i", 0.1266, 0, 0.1482], ["N", "4i", 0.1722, 0, 0.3513], ["N", "4i", 0.4274, 0, 0.2792], ["N", "8j", 0.0195, 0.2012, 0.7977], ["H", "4i", 0.0729, 0, 0.4629], ["H", "4i", 0.1615, 0, 0.8494], ["H", "4i", 0.2755, 0, 0.2563], ["H", "4i", 0.3152, 0, 0.9375], ["H", "4i", 0.373, 0, 0.631]], "relaxed_in": "r²SCAN+rVV10", "starting_structure": "a measured one from the Crystallography Open Database"}, "values": {"refractive_index_at_long_wavelengths": 1.71, "electronic_permittivity": 2.94, "refractive_index_at_589_nm": 1.75, "refractive_index_at_589_nm_by_polarisation": {"at 17° from a": 1.7, "along b": 1.74, "at 36° from c": 1.79}, "birefringence_at_long_wavelengths": 0.073, "birefringence_at_589_nm": 0.088, "abbe_number": 32, "onset_of_direct_absorption_at_1_per_μm_eV": 4.57, "onset_above_band_gap_eV": 0.72, "onset_of_direct_absorption_at_10_per_μm_eV": 4.63, "direct_absorption_at_589_nm_per_μm": 0, "efficiency_of_an_ideal_solar_cell_0.5_μm_thick_by_direct_absorption_percent": 0.0}, "ground_state": {"method": "r²SCAN+rVV10", "program": "dft", "energy_above_hull_meV_per_atom": 367, "magnetic_order": "antiferromagnetic"}, "notes_on_the_results": {"notes": ["Every transition is moved up by 2.25 eV, which makes the least direct gap 3.85 eV, as in HSE06. That is also its band gap, to within 0.02 eV.", "The transition across r²SCAN+rVV10's least direct gap is forbidden or nearly so: its Kane energy 2|p|²/m is under 0.01 eV. The first transition at that point whose mean Kane energy is 1 eV or more lies 2.22 eV higher.", "Direct absorption that is under 1 per μm, but can still matter in a thick piece, begins at the least direct gap of 3.85 eV.", "Some polarisation reaches 1 per μm at 4.55 eV, but from 4.74 to 5.01 eV none does, and only at 5.40 eV do they all. The first polarisation lies at 3° from b and the last at 33° from a, 88° apart. In between, the strongest absorption falls back to 0.05 per μm, at 4.98 eV.", "Up to 11 eV, the mean ε₂, smoothed, has 7 peaks, of which the lowest in energy and the most prominent are 0.28 at 4.6 eV, 4.6 at 6.1 eV, 4.2 at 7.9 eV and 3.1 at 9.0 eV.", "The shift exceeds the gap that it corrects, so the strength of the absorption near the edge is uncertain. Where that absorption is strong, the index is uncertain too, even at long wavelengths. In a magnet one shift for all transitions is crude, and those within an ion's own shell, which colour many such crystals, are missing. Local fields would lower the index and the absorption most for light polarised perpendicular to its chains.", "A weaker band lies below the main absorption, and the onset at 1 per μm may be either's."]}, "run_times": {"this_property": ["HSE06 single point with band energies (70 atoms, 12 k-points, bands at 8 k-points, spin-polarised): 2.3 min on 32 vCPUs (AMD EPYC).", "r²SCAN+rVV10 single point with independent-particle optics, 2 runs (70 atoms, 64 k-points, spin-polarised): 3.1 min (1 k-point for the optics, 103 empty bands) and 89 min (189 empty bands) on 16 vCPUs (AMD EPYC).", "Together these used 26 vCPU-hours."]}}